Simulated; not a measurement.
{"formula": "Sc3CoRu2Sn3", "space_group": "P-62m", "property": "optical response and colour of a metal", "method": {"name": "r²SCAN", "program": "dft", "known_error": "In our tests on 21 metals, its reflectance near 633 nm missed the measured one by 4 percentage points in the median, but by 19 to 28 in copper, TiN and AuAl₂, and in an earlier test by 38 in VN."}, "notes": ["The spectrum is that of independent particles, without local fields or spin–orbit coupling. The free electrons' damping isn't calculated, but taken as 0.1 eV. The transitions between bands are smeared by 0.1 eV, and their lifetimes, which would smooth peaks and dips, are left out.", "A reflectance is a flat surface's at normal incidence, and the colour is that of its mirror reflection in daylight. They and ε are means over polarisations. The film is free-standing and has that mean ε, and the sunlight is AM1.5G. The sphere is far smaller than the wavelength, and a value for a range is a mean over photon energy. The dip is the lowest clear local minimum from 390 to 750 nm, and its place is only rough.", "These are the figures of the magnetic order that is given, and can change much with that order. The plasma energy and colour can be far off if the moments are false.", "The lowest plasmon is taken as the first energy at which ε₁ rises through zero with an ε₂ under 2, or under 5 if that zero is sharp. The strongest peak of energy loss can lie far higher. Over 8 eV ε₁ often grazes zero, so the plasmon can be many eV wide, and another zero could have counted. Its energy hasn't been tested against measurement.", "The remaining notes are on the crystal's structure and ground state.", "r²SCAN puts the magnetic metals Cr, Fe and Co too low in energy beside many of their compounds, so one that has been made can seem unstable, most of all where that element is among its competing phases.", "r²SCAN can give a metal moments that are too large, or that the real one lacks, and can choose the wrong order."], "values": {"unscreened_plasma_energy_of_free_electrons_eV": 3.39, "least_unscreened_plasma_energy_over_polarisations_eV": 2.63, "polarisation_of_plasmon_and_onset": "along c", "lowest_plasmon_eV": 16.01, "interband_onset_eV": null, "reflectance_percent": {"450 nm": 51, "550 nm": 47, "633 nm": 47, "650 nm": 48}, "permittivity_at_633_nm": {"ε1": 7.1, "ε2": 18}, "dip_in_reflectance": {"wavelength_nm": 530, "reflectance_percent": 46}, "interband_ε2": {"0.5 eV": 51, "0.75 eV": 23, "1 eV": 19, "1.25 eV": 23, "1.5 eV": 22, "2 eV": 18, "3 eV": 17, "5 eV": 9.2}, "colour_CIELAB": {"L*": 74, "a*": 2, "b*": -3, "C*": 4}, "sunlight_absorbed_by_an_opaque_piece_percent": 48, "daylight_through_a_10_nm_film_percent": 24, "width_of_hyperbolic_range_eV": 0.0, "absorption_of_a_small_sphere_in_water_um2_per_um3": {"400 to 700 nm": 11, "700 to 1350 nm": 5.5}, "mean_interband_ε2_from_800_to_2500_nm": 25}, "structure": {"cell": {"a": 7.478, "c": 3.363}, "sites": [["Sc", "3f", 0.3932, 0, 0], ["Co", "1a", 0, 0, 0], ["Ru", "2d", "1/3", "2/3", 0.5], ["Sn", "3g", 0.7309, 0, 0.5]], "relaxed_in": "r²SCAN", "starting_structure": "a calculated one from the Alexandria database"}, "ground_state": {"method": "r²SCAN", "program": "dft", "energy_above_hull_meV_per_atom": 70, "magnetic_order": "ferromagnetic"}, "notes_on_the_results": {"notes": ["The free electrons' plasma energy is 3.39 eV (2.6 across c and 4.5 along c). The plasmon is given for light polarised along c, where the crystal conducts best. That polarisation's ε₁ first rises through zero at 1.01 eV, but with an ε₂ of 17 that is too damped to count as a plasmon. The lowest zero that is sharp, or has little loss, is the plasmon at 16.01 eV.", "Up to 8 eV, the mean ε₂ of the transitions between bands has a local peak of 25 at 1.4 eV. For light polarised along c, the ε₂ of the transitions between bands is already over 1 at 0.3 eV, the lowest energy that is looked at, so no onset is given. A clear window, in which it stays under 1 just above the plasmon, is looked for only where the plasmon lies under 5 eV.", "The absorption of a small sphere of it in water has no strong, clear peak between 0.5 and 5 eV, but rises to 58 μm² per μm³ by 5 eV. The sphere's plasmon needs ε₁ near −3.5 and a small ε₂.", "From 0.85 eV to 1.00 eV, ε₁ is negative for one polarisation and positive for another, and that is the widest of several such stretches. But to count as hyperbolic it has to be larger in size than ε₂ in both, and no such range is 0.05 eV wide. Within that stretch it comes nearest at 0.93 eV, where ε is 5.1 + 22i across c and −3.9 + 18i along c."]}, "run_times": {"this_property": ["r²SCAN single point with independent-particle optics (9 atoms, 720 k-points, 142 bands, k·p interpolation between the k-points, spin-polarised): 5.5 min on 4 vCPUs (AMD EPYC)."]}}